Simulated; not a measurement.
{"formula": "VAu6In", "space_group": "P4/mmm", "property": "magnetic ground state among collinear orders", "method": {"name": "r²SCAN", "program": "dft", "known_error": "On metals of V to Ni other than oxides and halides in our tests, it told rightly whether a magnet has a net moment or is an antiferromagnet in 82 of 96, made strong magnets' net moments 14% too large on average, and gave moments to 13 of 22 that have no magnetic order. Its competing phases and elements may have used any of our builds. Put on one zero, their energies agreed within 0.13 meV per atom in nine of ten, but about one magnetic run in fifty ended in another state."}, "notes": ["The moments are spins alone, and a site's is that within a sphere whose radius is about 0.4 of its atom's shortest bond.", "The values with spin–orbit coupling rest on a further run, with no atom moved and the spins started along c. All the others leave it out.", "Plain r²SCAN's moments in the antiferromagnetic metals that we tested were about right where the measured ones are large, but 1 to 2 μB too high where those are about 2 μB or less. Plain r²SCAN also gives moments, small or large, to many metals that have no magnetic order."], "caution": "Some of these results are doubtful; see the notes after them.", "values": {"magnetic_order": "antiferromagnetic", "kind_of_order_is_decided_in_this_method": true, "net_moment_μB_per_formula_unit": 0.0, "site_moments_μB": {"V": [2.65, -2.65]}, "with_spin_orbit": {"sizes_of_spin_moments_μB": {"V": 2.64}}, "without_it_on_the_same_k_points": {"sizes_of_spin_moments_μB": {"V": 2.67}}, "list_of_orders": [{"order": "the ground state's order (spins opposed in all of the V–V pairs at 4.18 Å and none at 8.14 Å)", "energy_meV_per_magnetic_atom": -90}, {"order": "spins opposed in none of the V–V pairs at 4.18 Å and all at 8.14 Å", "energy_meV_per_magnetic_atom": -24}, {"order": "spins opposed in all of the V–V pairs at 4.18 Å and all at 8.14 Å", "energy_meV_per_magnetic_atom": -11.8}, {"order": "parallel spins", "energy_meV_per_magnetic_atom": 0}]}, "structure": {"cell": {"a": 4.163, "c": 8.213}, "sites": [["V", "1a", 0, 0, 0], ["Au", "1c", 0.5, 0.5, 0], ["Au", "1d", 0.5, 0.5, 0.5], ["Au", "4i", 0, 0.5, 0.2403], ["In", "1b", 0, 0, 0.5]], "relaxed_in": "r²SCAN", "starting_structure": "a calculated one from the Alexandria database"}, "ground_state": {"method": "r²SCAN", "program": "dft", "energy_above_hull_meV_per_atom": 64}, "notes_on_the_results": {"notes": ["By their coarse meshes of k-points, the list's energies can be several meV off.", "Spins are opposed in all of the V–V pairs at 4.16 Å and in none at 5.89 Å. The spins form alternating (110) layers, 2.9 Å apart.", "This is the lowest state found from seven collinear starts. The list's distances and energies, per V, are from rougher runs with fewer k-points, on the structure relaxed from parallel spins. With the two compared states relaxed and with the full k-points, this state lies 94 meV per V below parallel spins. The list leaves out further states, from +6.1 up."]}}